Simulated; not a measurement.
{"formula": "GaSb", "space_group": "P6_3mc", "property": "point defect", "of": {"defect": "Ga on Sb's site"}, "method": {"name": "HSE06 supercell at one k-point, with the atoms held where r²SCAN+rVV10 left them after a search in PBEsol, and corrected for its size", "program": "VASP 6.6.1, with our DFT code for the band gap and the permittivities, and pydefect 0.10.1 for the correction"}, "notes": ["Only the nearest neighbours are listed, so longer bonds may be left out.", "The remaining notes are on the crystal's structure and ground state.", "The ground state's two gaps alone don't show whether spin–orbit coupling has inverted the bands.", "With spin–orbit coupling a gap in r²SCAN+rVV10 is usually too narrow, unless the bands are inverted, so it needn't be nearer the real one than the gap without."], "caution": "Some of these results are doubtful; see the notes after them.", "structure": {"cell": {"a": 4.301, "c": 7.094}, "sites": [["Ga", "2b", "1/3", "2/3", 0], ["Sb", "2b", "1/3", "2/3", 0.3737]], "relaxed_in": "r²SCAN+rVV10", "starting_structure": "a calculated one from the Materials Project"}, "values": {"host_band_gap_eV": 0.74, "stable_charges": [0, -1, -2], "transition_levels": [{"charges": "0/-1", "above_valence_band_eV": null, "below_conduction_band_eV": null}, {"charges": "-1/-2", "above_valence_band_eV": null, "below_conduction_band_eV": null}]}, "ground_state": {"method": "r²SCAN+rVV10", "program": "our DFT code", "energy_above_hull_meV_per_atom": 12, "magnetic_order": "none"}, "notes_on_the_results": {"notes": ["Charges from +2 to −2 were calculated, in a supercell of 48 atoms whose images lie 11.2 Å apart. There, at one mean-value k-point, away from Γ, VASP relaxed 16 defect structures with PBEsol, and then, with r²SCAN+rVV10, the best at each charge that the defect held. A relaxation stops, often at its first step in the second functional, once it is predicted to gain under 4 meV more in the first or 8 meV in the second, and that gain is counted. One that runs out of steps may have up to 50 meV left. The size correction (after Kumagai and Oba) uses a static permittivity of 14.8 to 15.3 by axis. Across a direct gap of only 0.45 eV that permittivity may be too large, and so the correction too small.", "VASP then ran HSE06 on four of the defect's structures and on the perfect cell, with the atoms held. Those are the states that were stable in r²SCAN or might become so, and the hybrid hasn't tested any other charge. The valence-band top is the perfect cell's highest level, moved by r²SCAN's step from its k-point to the true top, and the gap of 0.7 eV is HSE06's by our DFT code. These values leave out spin–orbit coupling, which narrows the ground state's gap by 0.23 eV.", "A carrier is widely spread in the hybrid. In so small a cell its exchange with itself and the size correction then make its level too deep, so that isn't settled. In our tests such acceptors came out 0.15 to 0.35 eV deeper than measured.", "As the Fermi level rises through the gap, the defect's charge goes from 0 to −1, then −2. (0/−1) isn't settled, and came out 0.07 eV above the valence-band top and 0.67 eV below the conduction-band bottom. (−1/−2) isn't settled, and came out 0.27 eV above the valence-band top and 0.47 eV below the conduction-band bottom. No positive state was found to be stable in the gap (though the crossing (+1/0) lies only 0.26 eV inside the valence band).", "Counting from the valence-band top, the study from r²SCAN+rVV10's energies, in the same gap, has (0/−1) not settled; (−1/−2) at 0.11 eV.", "At a charge of −2, it has 4 Ga at 2.42 Å, where Sb had 4 Ga at 2.64 Å. At a charge of −1, with one unpaired electron and 44% of the atoms' spin on two Ga and four Sb, it has 4 Ga at 2.42 to 2.47 Å, where Sb had 4 Ga at 2.64 Å. At a charge of 0, it has 4 Ga at 2.41 to 2.54 Å, where Sb had 4 Ga at 2.64 Å.", "At a charge of 0 and −1 a carrier has a wide orbital, which in so small a cell gains up to 0.10 eV too much by exchange with itself, so it may be bound that much less.", "The remaining notes are on the crystal's structure and ground state.", "The crystal lies 12 meV per atom above another structure of this formula, one from the Materials Project in space group F-43m.", "In r²SCAN+rVV10, a gap as narrow as this crystal's is often half the real one, or less."], "on_the_method": {"known_error": "This sort of defect wasn't checked systematically, but donors' levels deeper than 0.1 eV were 0.3 eV from measured ones on average, and anion vacancies' 0.5 eV."}}, "run_times": {"this_property": ["Our DFT code, r²SCAN single point, 2 runs (4 atoms): 6 s (108 k-points) and 9 s (486 k-points) on 4 vCPUs.", "Our DFT code, r²SCAN single point with band energies, 2 runs (4 atoms, 245 k-points): 7 s (bands at 15 k-points) and 12 s (bands at 112 k-points) on 4 vCPUs (Intel Xeon).", "Our DFT code, HSE06 single point with band energies (4 atoms, 196 k-points, bands at 2 k-points): 27 s on 16 vCPUs (AMD EPYC).", "Our DFT code, r²SCAN single point with band energies (4 atoms, 196 k-points, bands at 4 k-points): 6 s on 4 vCPUs (AMD EPYC).", "Our DFT code, r²SCAN DFPT Γ-point phonons, permittivity and Born charges with their ground state (4 atoms, 486 k-points, 1,568-point k-mesh for the density and further k-points of its own for the field's response): 68 s on 16 vCPUs (AMD EPYC).", "pydefect, finite-size charge corrections, 21 runs: 2 to 3 s each on 4 vCPUs, summing to 51 s.", "Its runs, timed or not, include those on the perfect crystal, and the semilocal search for the defect's structures."]}}